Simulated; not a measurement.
{"formula": "K4MgZnSn2", "space_group": "C2/m", "property": "Bader charges", "method": {"name": "r²SCAN, with Bader's analysis of the density", "program": "our DFT code", "known_error": "In our tests on over 100 crystals, our DFT code's and VASP's mean charges of an element differed by 0.01 e in the median, and by about 0.3 e at most, in perchlorates, where our DFT code's match a calculation with all the electrons."}, "notes": ["A Bader charge is not an oxidation state: in a salt it's usually smaller, and in an alloy it also counts how the atoms share the space.", "Our own script averages the atoms' charges, and gives any maximum of the density on a bond between two like atoms of a non-metal or metalloid to those atoms.", "The values leave out spin–orbit coupling."], "caution": "The crystal's structure or ground state is in some doubt; see the notes after the results.", "structure": {"cell": {"a": 8.6, "b": 10.95, "c": 6.298, "beta": 91.7}, "sites": [["K", "8j", 0.1384, 0.329, 0.7468], ["Mg", "2a", 0, 0, 0], ["Zn", "2c", 0, 0, 0.5], ["Sn", "4i", 0.2527, 0, 0.7385]], "relaxed_in": "r²SCAN", "starting_structure": "a calculated one from the Open Quantum Materials Database"}, "values": {"mean_charges_e": {"K": 0.73, "Mg": 1.13, "Zn": -0.45, "Sn": -1.79}, "mean_basin_volumes_Å3": {"K": 26.4, "Mg": 18.7, "Zn": 37.2, "Sn": 67.4}}, "ground_state": {"method": "r²SCAN", "program": "our DFT code", "energy_above_hull_meV_per_atom": 0, "magnetic_order": "none"}, "notes_on_the_results": {"notes": ["The remaining notes are on the crystal's structure and ground state.", "In r²SCAN, a gap as narrow as this crystal's is often half the real one, or less."]}, "run_times": {"this_property": ["Our DFT code, r²SCAN single point with Bader charges (8 atoms, 144 k-points): 14 s on 4 vCPUs (AMD EPYC)."]}}